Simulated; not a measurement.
{"step": "CH3CH2CH3* → CH3CH2CH2* + H*", "face": "NiSi(010)", "about": "Part of a network of reactions for the thermal atomic layer deposition of NiSi on itself. The slab was cut from the crystal at rev-vdW-DF2's lattice (a = 5.156, b = 3.364, c = 5.600 Å), and is 6.7 Å thick, with its lowest 40% of atoms held and Ni and Si outermost. In rev-vdW-DF2 its surface energy is 16% above that of the lowest face that was tried, (111), at chemical potentials midway between those of the film's equilibria with its two neighbouring solids. In rev-vdW-DF2's tests of this slab with Cl, CO and an adatom, a finer k-mesh than the energies' moved an energy of adsorption by up to 0.01 eV (0.9%), a wider cell (where the site was the same) by 0.05 eV (3.9%), and more held layers by 0.03 eV (2.3%), where the percentages are of those energies' mean size. Large adsorbates in the wide cell also shift the top atoms sideways, by up to 0.5 Å, which those tests don't cover. ", "method": "Plane-wave PAW DFT in our DFT code. rev-vdW-DF2 made the structures and vibrations, from starts that learned potentials proposed, and r²SCAN+rVV10, optB88-vdW and RPBE are single points on those structures. optB88-vdW is close kin to rev-vdW-DF2, so their agreement shows little, and RPBE has no dispersion, so it binds large fragments too weakly. A star marks what is adsorbed. Each fragment is alone in its cell on a clean face, where a film that grows is crowded and rough. Energies are electronic, with no zero-point energy unless they say so. The slab is Ni40Si40, with its lowest 32 atoms held, in a cell of 1.16 nm² by 25 Å, with a dipole correction. Its k-mesh is 2×2 shifted for structures and 3×3 shifted for energies, which are extrapolated from a Gaussian smearing of 0.2 eV. Each energy had a search for lower electronic states. rev-vdW-DF2's also tested for a magnet, and the other methods have spin only where it found one. Wavenumbers are with the slab held still, so by the reduced mass the stretch of a bond to one of its atoms is too low, by up to about half where that atom is much the lighter. Reactants and products are each at their lowest found, and apart, from runs that aren't among those timed here. Free molecules and solids were relaxed in rev-vdW-DF2 too, in cells and meshes of their own, and each method has one cutoff for them and the slab. Atoms count as bonded within 1.22 times the sum of their covalent radii plus 0.1 Å, and hollows of different stacking aren't told apart.", "search": "The learned potential PET-MAD began 18 scans and 40 guesses with the bonds half made, and refined the lowest, which it also tried at 24 other places. Another learned potential climbed from 32 copies of the lowest tops. DFT tried 4 of the lowest paths, and a lower one may exist. Moves between sites and conformers are taken to be faster than the step. One calculator jumped between all these structures, which is the likely cause of any warning on its trajectory's energy.", "known_errors": ["Against 15 barriers of small molecules on Ru, Rh, Ir and NiAl, derived from measurements (three are those of functionals that match molecular beams, one of them RPBE), the mean absolute error was 0.41 eV (46% of the mean size) in rev-vdW-DF2, 0.50 (55%) in r²SCAN+rVV10, 0.35 (39%) in optB88-vdW and 0.16 (18%) in RPBE. On average rev-vdW-DF2 put the 7 from the gas 0.56 eV (77%) too low, the 5 splittings on the surface 0.29 eV (31%) too low and the 3 recombinations 0.28 eV (22%) too high. In rev-vdW-DF2, 29 differences between them of over 0.2 eV (0.87 on average) were 58% off, and 86% had the right sign. So rev-vdW-DF2 missed our pass mark (0.2 eV and 25%, with differences under 50% off and 85% right in sign). RPBE met it. Trends between faces are barely tested. No measured case had a halogen, a precursor or a large ligand, or was on Mo or a silicide.", "A random 162 steps were searched again on PET-MAD alone, about three times as hard and from another seed. In rev-vdW-DF2 its top was over 0.1 eV lower (about 14% of a typical barrier) in 24, and that much higher in 11. Only 10 of the lower ones were converged saddles that lead to the products, and those were at most 0.5 eV lower.", "As a test of the program alone, VASP made r²SCAN+rVV10 single points on the same structures for 1099 steps of smaller fragments without spin. Its barriers differed from our DFT code's by a mean 0.004 eV (0.6% of their mean size), and by at most 0.03."], "outcome": "The top is a saddle that was converged on DFT's forces, with a negative curvature along its mode. DFT relaxations from its two sides gave the structures before and after it. Those could stop at 0.05 eV/Å, so either may be a shelf and no true minimum.", "top_above_the_reactants_eV": {"rev-vdW-DF2": 1.26, "r²SCAN+rVV10": 1.29, "optB88-vdW": 1.34, "RPBE": 1.52, "range": "0.26 eV, 19% of their mean size (0.08 eV without RPBE)"}, "top_above_the_free_molecule_eV": {"rev-vdW-DF2": 0.94, "r²SCAN+rVV10": 0.93, "optB88-vdW": 0.96, "RPBE": 1.72, "range": "0.79 eV, 69% of their mean size (0.03 eV without RPBE)", "signs": "agree"}, "reaction_energy_eV": {"rev-vdW-DF2": -0.56, "r²SCAN+rVV10": -0.84, "optB88-vdW": -0.52, "RPBE": -0.21, "range": "0.63 eV, 118% of their mean size (0.32 eV without RPBE)", "signs": "agree"}, "rates": {"about": "By transition-state theory, at kT/h over the highest in free energy of the top and the two sides, with no tunnelling, diffusion or count of equivalent paths. Where two fragments meet, a constant is per site, and is to be multiplied by both coverages. The adsorbate's atoms vibrate harmonically on a rigid slab, with imaginary modes and those under 50 cm⁻¹ raised to that, which understates the entropy of what is loosely bound.", "°C": [200, 300, 400], "forward": {"rev-vdW-DF2_zero_point_change_to_the_top_eV": -0.14, "rev-vdW-DF2_prefactor_over_the_top_at_300_°C_per_s": "5.0e+11", "log10_rate_constant_per_s": {"rev-vdW-DF2": [-0.2, 1.9, 3.3], "r²SCAN+rVV10": [-0.6, 1.6, 3.1], "optB88-vdW": [-1.1, 1.1, 2.7], "RPBE": [-3.0, -0.4, 1.4], "range": [2.8, 2.3, 1.9], "range_without_RPBE": [0.9, 0.8, 0.6]}}, "backward": {"rev-vdW-DF2_zero_point_change_to_the_top_eV": -0.05, "rev-vdW-DF2_prefactor_over_the_top_at_300_°C_per_s": "2.5e+13", "log10_rate_constant_per_s": {"rev-vdW-DF2": [-5.5, -2.1, 0.2], "r²SCAN+rVV10": [-8.7, -4.8, -2.1], "optB88-vdW": [-6.0, -2.6, -0.1], "RPBE": [-4.6, -1.4, 0.9], "range": [4.1, 3.4, 3.0], "range_without_RPBE": [3.2, 2.7, 2.3]}}, "from_the_gas": {"about": "Of an ideal gas that is trapped at every collision, and then either leaves or takes this step, on 15 sites a nm².", "collisions_per_site_and_s_at_10_Pa": [12000.0, 11000.0, 10000.0], "log10_chance_per_collision": {"rev-vdW-DF2": [-12.3, -10.7, -9.5], "r²SCAN+rVV10": [-12.2, -10.6, -9.4], "optB88-vdW": [-12.5, -10.8, -9.6], "RPBE": [-20.6, -17.5, -15.3], "range": [8.4, 6.9, 5.9], "range_without_RPBE": [0.3, 0.2, 0.2]}}}, "in_rev-vdW-DF2": {"apart": {"CH3CH2CH3*": "no bond to the slab", "CH3CH2CH2*": "C to 1 Si", "H*": "H to 1 Si"}, "along_the_path": {"before": {"eV_against_the_top_on_the_structures_mesh": -1.22, "parting_C8–H11_Å": 1.11, "bonded": "no bond to the slab"}, "top": {"eV_against_the_top_on_the_structures_mesh": 0.0, "parting_C8–H11_Å": 1.81, "bonded": "C to 1 Ni; H to 1 Ni"}, "after": {"eV_against_the_top_on_the_structures_mesh": -0.19, "parting_C8–H11_Å": 2.79, "bonded": "C to 2 Ni; H to 2 Ni"}}, "at_the_top": {"bonds_to_the_slab_Å": {"C8–Ni(s)": [2.11], "H11–Ni(s)": [1.54]}, "own_bonds_Å": {"C1–C5": 1.52, "C5–C8": 1.52}, "bader_charge_e": -0.18, "bader_charges_e": {"C1": 0.02, "C5": 0.06, "C8": -0.15}, "work_function_eV": {"clean": 5.01, "with_it": 4.61}, "d_band_centre_of_the_bonded_atoms_when_clean_eV": -1.77, "largest_move_of_a_slab_atom_Å": 0.38, "wavenumbers_cm-1": "623i 46 52 88 146 180 241 363 381 599 710 771 867 938 996 1058 1104 1169 1240 1309 1355 1404 1409 1432 1439 1635 2877 2912 2917 2950 2976 3003 3008", "structure_Å": "C1 0.00 0.00 3.28; H2 -0.22 0.47 2.30; H3 -0.94 -0.02 3.85; H4 0.71 0.66 3.81; C5 0.58 -1.40 3.10; H6 0.74 -1.85 4.10; H7 -0.15 -2.05 2.59; C8 1.91 -1.43 2.37; H9 2.38 -2.43 2.39; H10 2.63 -0.72 2.81; H11 1.75 -0.16 1.10; Ni(s) 2.02 -1.43 0.27"}}, "notes": ["In RPBE the reactant lies above the free molecule at this structure, so that method's rates here mean little.", "No barrier was sought between the gas and its adsorbed state."], "run_times": ["a search for a fragment's poses with the learned potential PET-MAD (91 atoms): 648 s on 16 vCPUs (AMD EPYC).", "a search for a step's saddles with the learned potential PET-MAD (91 atoms): 1,589 s on 16 vCPUs (Intel Xeon).", "rev-vdW-DF2 search for a saddle and its ends in our DFT code, with the learned potential PET-MAD choosing the steps, 2 runs (91 atoms): 809 to 843 s each on 16 vCPUs (AMD EPYC).", "rev-vdW-DF2 relaxation of a slab in our DFT code (80 atoms): 40 s on 16 vCPUs (Intel Xeon).", "rev-vdW-DF2 single point on a slab in our DFT code, with a search for lower electronic states, 3 runs (80 to 91 atoms): 38 to 545 s each on 16 vCPUs (AMD EPYC, Intel Xeon).", "r²SCAN+rVV10 single point on a slab in our DFT code, with a search for lower electronic states, 2 runs (80 to 91 atoms): 213 to 477 s each on 16 vCPUs (AMD EPYC, Intel Xeon).", "optB88-vdW single point on a slab in our DFT code, with a search for lower electronic states, 2 runs (80 to 91 atoms): 35 to 93 s each on 16 vCPUs (AMD EPYC).", "RPBE single point on a slab in our DFT code, with a search for lower electronic states, 2 runs (80 to 91 atoms): 28 to 36 s each on 16 vCPUs (AMD EPYC).", "searches for saddles and their ends with a learned potential, and not DFT (91 atoms): 26 s on one shared H100.", "rev-vdW-DF2 force constants of an adsorbate by finite differences in our DFT code, 2 runs (91 atoms): 564 to 877 s each on 16 vCPUs (AMD EPYC)."]}